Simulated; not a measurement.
{"formula": "Sr2FeMoO6", "space_group": "C2/m", "property": "electric field gradients and quadrupole couplings", "method": {"name": "r²SCAN+U (U = 2.5 eV on Fe and 2.7 eV on Mo)", "program": "dft", "known_error": "In our tests on 74 crystals, none a known magnet or with a U, 83 quadrupole couplings lay typically 10% from the measured ones, but small ones can be far off, and in four salts with nearly degenerate d orbitals Fe's Mössbauer splittings were mostly 1.6 to 3 times too large."}, "notes": ["The gradients are for atoms at rest. Vzz is the tensor's principal value of largest size. A coupling is the size of eQVzz/h, for the isotope's tabulated quadrupole moment Q (Stone, IAEA, INDC(NDS)-0833, 2021). A site's number counts its element's sites in the structure's order.", "The gradients are those of the magnetic state, whose order, uneven filling of the orbitals or slight distortion can give a site a gradient or an asymmetry that the structure's symmetry forbids. Where it makes a site's atoms differ, the largest is given. An NQR line leaves out the hyperfine field of that order, which would split it.", "The remaining notes are on the crystal's structure and ground state.", "The crystal's structure is within 0.1 Å of space group I4/m.", "r²SCAN+U can choose the wrong magnetic order, or give one to a crystal that really has none.", "With a U, an order of the d orbitals can distort a crystal far more than it really does."], "caution": "Some of these results are doubtful; see the notes after them.", "values": {"sites": {"Sr": {"Vzz_1e21_V_per_m2": -2.66, "asymmetry": 0.53, "isotope": "87Sr", "quadrupole_coupling_size_MHz": 19.6, "highest_NQR_line_MHz": 3.19}, "Fe": {"Vzz_1e21_V_per_m2": 1.56, "asymmetry": 0.12}, "Mo": {"Vzz_1e21_V_per_m2": 9.12, "asymmetry": 0.53, "isotope": "95Mo", "quadrupole_coupling_size_MHz": 4.85, "highest_NQR_line_MHz": 1.39}, "O1": {"Vzz_1e21_V_per_m2": 3.74, "asymmetry": 0.57, "Vzz_axis": "along b (along its bonds to Fe and Mo)", "isotope": "17O", "quadrupole_coupling_size_MHz": 2.31, "highest_NQR_line_MHz": 0.657}, "O2": {"Vzz_1e21_V_per_m2": 2.49, "asymmetry": 0.11, "Vzz_axis": "towards a neighbouring Fe", "isotope": "17O", "quadrupole_coupling_size_MHz": 1.54, "highest_NQR_line_MHz": 0.462}, "O3": {"Vzz_1e21_V_per_m2": 3.52, "asymmetry": 0.44, "Vzz_axis": "along its bonds to Fe and Mo", "isotope": "17O", "quadrupole_coupling_size_MHz": 2.18, "highest_NQR_line_MHz": 0.63}}}, "structure": {"cell": {"a": 7.814, "b": 8.009, "c": 5.522, "beta": 134.58}, "sites": [["Sr", "4g", 0, 0.2508, 0], ["Fe", "2c", 0, 0, 0.5], ["Mo", "2d", 0, 0.5, 0.5], ["O", "4h", 0, 0.2521, 0.5], ["O", "4i", 0.2201, 0, 0.4266], ["O", "4i", 0.2873, 0, 0.0046]], "relaxed_in": "r²SCAN+U (U = 2.5 eV on Fe and 2.7 eV on Mo)", "starting_structure": "a measured one from the Crystallography Open Database"}, "ground_state": {"method": "r²SCAN+U", "program": "dft", "energy_above_hull_meV_per_atom": 0, "magnetic_order": "ferrimagnetic"}, "notes_on_the_results": {"notes": ["By Löwdin's projections, O1's p orbital along the axis of Vzz holds 1.62 electrons, and the two across it 1.70 each on average; O2's p orbital along the axis of Vzz holds 1.63 electrons, and the two across it 1.68 each on average; O3's p orbital along the axis of Vzz holds 1.63 electrons, and the two across it 1.70 each on average. These counts move charge from anions to cations, so they compare only between sites with like neighbours, and to about 0.03 electron. So small an imbalance says little about the gradient.", "At Sr, Fe and Mo, a coarser mesh of k-points may change the gradient by up to a quarter, or by 0.04 × 10²¹ V/m² where it is small.", "The remaining notes are on the crystal's structure and ground state.", "An atom of Fe has a shortest bond of 2.01 Å, against 1.86 in the starting structure. So it may have ended in a higher spin state than the real crystal's, and then the structure, moments and gap aren't the real one's.", "The crystal's relaxation began in space group I4/mmm with 10 atoms in the primitive cell, and didn't keep that symmetry.", "The electrons with a U may settle in several states, and this is the lowest that a search found in this cell.", "The crystal comes out as a metal with its U, which suits insulators: a U favours moments, and an order of charges or orbitals that would open a gap can be missed."]}, "run_times": {"this_property": ["r²SCAN+U single point with electric field gradients, 2 runs (20 atoms, spin-polarised): 84 s (405 k-points) and 2.1 min (784 k-points) on 16 vCPUs.", "r²SCAN+U single point (20 atoms, 405 k-points, spin-polarised): 2.2 min on 16 vCPUs (Intel Xeon).", "Together these used 91 vCPU-minutes."]}}